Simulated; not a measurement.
{"formula": "LaCe3Ac2N6", "space_group": "C2/m", "property": "relaxed structure and formation energy", "method": {"name": "r²SCAN", "program": "dft", "known_error": "On compounds other than oxides and halides in our tests, it missed measured formation enthalpies by 0.06 eV per atom and volumes by 1.6% on average."}, "notes": ["A learned potential took the relaxation's first steps, and DFT finished it. No distortion of lower symmetry was looked for, except any that an order of spins or orbitals brings, so the crystal may be unstable against one.", "The values with spin–orbit coupling rest on a further run, with no atom moved and the spins started along c. All the others leave it out.", "The hull is built from a list of measured and predicted phases of these elements, in the same method. Most of those were relaxed by a learned potential and then loosely by DFT, which in a few left the potential's cell as it was.", "The states at the Fermi level are averaged over about 0.1 eV.", "A label such as Ce1 counts that element's sites, in the structure's order.", "The formation energy is relative to double hcp La, fcc Ce, fcc Ac and N₂ molecules.", "Our list of phases has no other structure of this formula, so none was compared.", "r²SCAN leaves the 4f electron of trivalent Ce at the Fermi level, which can make an insulator a metal. A partly filled 4f shell has several states in r²SCAN, and a calculation can end in one that is up to 0.1 eV per atom above the lowest.", "Actinium has no stable isotope, so this crystal is radioactive.", "r²SCAN can give a metal moments that are too large, or that the real one lacks, and can choose the wrong order.", "The moment on Ce is the spin alone, without the orbital moment, which opposes the spin and is usually larger."], "caution": "Some of these results are doubtful; see the notes after them.", "values": {"formation_energy_eV_per_atom": -1.516, "energy_above_hull_meV_per_atom": 21, "cohesive_energy_eV_per_atom": 5.82, "band_gap_eV": 0.0, "states_at_fermi_level_per_eV_per_atom": 0.62, "unenhanced_sommerfeld_coefficient_mJ_per_K2_per_mol_of_atoms": 1.47, "density_g_per_cm3": 8.41, "volume_Å3_per_atom": 18.06, "magnetic_order": "antiferromagnetic", "kind_of_order_is_decided_in_this_method": false, "net_moment_μB_per_formula_unit": 0.0, "formation_energy_with_spin_orbit_eV_per_atom": -1.519, "band_gap_with_spin_orbit_eV": 0.0, "states_at_fermi_level_with_spin_orbit_per_eV_per_atom": 0.62, "dimensions_of_bonding": 3, "is_polar": false, "nearest_neighbours_Å": {"Ce–N": 2.49, "La–N": 2.67, "Ac–N": 2.71}, "neighbours": {"La": "6 N (2 at 2.67 and 4 at 2.68 Å), 4 Ac at 3.68 Å, 6 Ce (4 at 3.69 and 2 at 3.72 Å) and 2 La at 3.70 Å [LaN₆ octahedron, angles 85 to 95°]", "Ce1 and Ce2": "6 N at 2.49 to 2.63 Å, 6 Ce at 3.68 to 3.74 Å, 4 Ac at 3.69 to 3.76 Å and 2 La at 3.69 to 3.72 Å [CeN₆ octahedron, angles 86 to 95°]", "Ac": "6 N at 2.71 to 2.77 Å, 2 La at 3.68 Å, 6 Ce at 3.69 to 3.76 Å and 4 Ac (2 at 3.70 and 2 at 3.73 Å) [AcN₆ octahedron, angles 84 to 95°]", "N1": "3 Ce (1 at 2.50 and 2 at 2.52 Å) and 3 Ac (2 at 2.75 and 1 at 2.77 Å)", "N2": "3 Ce (2 at 2.51 and 1 at 2.63 Å), 1 La at 2.67 Å and 2 Ac at 2.72 Å", "N3": "3 Ce (1 at 2.49 and 2 at 2.57 Å), 2 La at 2.68 Å and 1 Ac at 2.71 Å"}, "lowest_mixture_of_other_formulas": [{"formula": "AcN", "space_group": "P6_3mc", "share_of_atoms": 0.333, "formation_energy_eV_per_atom": -1.291, "structure_is_from": "the Materials Project"}, {"formula": "CeN", "space_group": "Fm-3m", "share_of_atoms": 0.333, "formation_energy_eV_per_atom": -1.7, "structure_is_from": "the Materials Project"}, {"formula": "LaCeN2", "space_group": "R-3m", "share_of_atoms": 0.333, "formation_energy_eV_per_atom": -1.619, "structure_is_from": "the Materials Project"}], "energy_above_that_mixture_meV_per_atom": 21}, "structure": {"cell": {"a": 16.218, "b": 3.697, "c": 7.445, "beta": 103.75}, "sites": [["La", "2a", 0, 0, 0], ["Ce", "2c", 0, 0, 0.5], ["Ce", "4i", 0.3357, 0, 0.1658], ["Ac", "4i", 0.3342, 0, 0.6691], ["N", "4i", 0.1587, 0, 0.6007], ["N", "4i", 0.1689, 0, 0.0646], ["N", "4i", 0.4938, 0, 0.2568]], "relaxed_in": "r²SCAN", "before_relaxation": {"source": "a calculated one from the Alexandria database", "space_group": "C2/m", "cell": {"a": 16.169, "b": 3.682, "c": 7.425, "beta": 104.04}, "sites": [["La", "2a", 0, 0, 0], ["Ce", "2c", 0, 0, 0.5], ["Ce", "4i", 0.3354, 0, 0.1656], ["Ac", "4i", 0.3343, 0, 0.6689], ["N", "4i", 0.1566, 0, 0.6043], ["N", "4i", 0.171, 0, 0.061], ["N", "4i", 0.4925, 0, 0.2613]]}}, "notes_on_the_results": {"notes": ["Through its 6 N, La shares edges with 2 La, 6 Ce and 4 Ac, and corners with 6 Ce. Through its 6 N, Ce1 shares edges with 2 La, 6 Ce and 4 Ac, and corners with 4 La and 2 Ac. Through its 6 N, Ce2 shares edges with 2 La, 6 Ce and 4 Ac, and corners with 1 La and 5 Ac. Through its 6 N, Ac shares edges with 2 La, 6 Ce and 4 Ac, and corners with 6 Ce.", "The magnetic order is undecided, since the lowest states are too close to rank with confidence."]}, "run_times": {"relaxation_and_ground_state": ["The learned potential PET-MAD, first guess at the structure, which DFT may not use (12 atoms): 10 s on 4 vCPUs (AMD EPYC).", "r²SCAN single point, 2 runs (12 atoms): 68 s (160 k-points, light settings) and 86 s (60 k-points, spin-polarised) on 4 vCPUs (Intel Xeon).", "r²SCAN single point, 18 runs (spin-polarised): from 51 s (12 atoms, 192 k-points, light settings) to 3.9 min (48 atoms, 40 k-points, light settings) on 16 vCPUs (Intel Xeon), summing to 35 min.", "r²SCAN relaxation (12 atoms, 200 k-points, spin-polarised, 9 steps): 5.2 min on 16 vCPUs (Intel Xeon).", "r²SCAN single point with band energies (24 atoms, 225 k-points, bands at 168 k-points, spin-polarised): 5.4 min on 16 vCPUs (Intel Xeon).", "r²SCAN single point with density of states (24 atoms, 54 k-points, 432-point k-mesh for the density of states, spin-polarised): 2.2 min on 16 vCPUs (Intel Xeon).", "r²SCAN+SOC single point with density of states (24 atoms, 54 k-points, 432-point k-mesh for the density of states): 47 min on 16 vCPUs (Intel Xeon).", "Together these used 25 vCPU-hours."]}}